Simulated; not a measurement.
{"property": "energy of a planar fault", "host": "PbSe", "host_structure": "rock-salt", "fault": "coherent twin boundary through the cations on (1 1 1)", "series": ["The coherent twin boundary through the cations on (1 1 1) in rock-salt crystals", "Planar faults in rock-salt PbSe"], "definition": "The energy is the excess over the perfect crystal, for each unit of the fault's area. The crystal is mirrored across the boundary.", "method": "r²SCAN, with plane waves and PAW, in a periodic cell of 32 atoms with no vacuum, and two boundaries in its 57 Å. The learned potential PET-MAD relaxed 4 shaken starts, and 4 in cells doubled in the plane. r²SCAN relaxed the ideal structure, the potential's lowest and a shake of the best, with the atoms and the cell's third vector free. No atom was added or removed. The plane waves faded out smoothly about a cutoff of 450 eV, with Gaussian smearing of 0.01 eV, and energies are taken to zero width. It was relaxed on 6×6×1 k-points, and its energy is on 11×11×1. The DFT code's search for lower electronic states ran on each final structure, and included magnetic ones. HSE06, PBEsol and LDA repeated it as single points on r²SCAN's structures, at 300, 300 and 300 eV. The structures were scaled by 0.988 for PBEsol and 0.978 for LDA, which brings the pure host to that functional's own volume. HSE06 took the coarser mesh, and its energies add r²SCAN's change from that to the finer one. TASK gave band edges alone. There is no spin–orbit coupling, and no vibration or temperature. Neighbours are listed out to 3.77 Å, or to 1.22 times the nearest one's distance if that is more.", "known_errors": "Boundaries of this sort haven't been checked against measurements. Cells half as long again moved 14 faults' energies by 1.2 mJ/m² (0.5%) on average, and at most by 9 (2.5%). A search with about three times the starts changed none of 19 boundaries drawn at random.", "fault_energy_mJ_per_m2": {"r2SCAN": 204, "HSE06": 200, "PBEsol": 183, "LDA": 193}, "agreement": "The methods agree on the sign. They span 21, or 11% of their mean size.", "band_edges": {"about": "These are one-electron levels of the repeated cell, with no exciton. Each shift is from the perfect crystal's edge, aligned by the atoms' potentials midway between faults, and a narrowing over the gap means that the bands overlap. r²SCAN looked for the edges at the crystal's valleys and along lines of the plane's zone, and the other functionals took its best k-points, which are in the cell's first two reciprocal vectors. A share is a level's within 4 Å of a fault's middle, where 31% of the atoms lie. A level that the fault binds weakly or repels depends on the faults' spacing. A shift away from the gap comes from the repetition, and a lone fault has none. Against 12 measured falls of an exciton's energy at stacking faults, HSE06's narrowing had a median error of 23% (0.03 eV). It was within 15% for six of seven faults in 4H-SiC and 78% too large for the (4,1) fault, and 31 to 52% too small in GaN, ZnO and GaAs. Other boundaries' levels weren't checked. Cells half as long again moved five narrowings by 0.02 eV (14%) on average, and more than doubled 3C-SiC's, which is polar.", "HSE06": {"perfect_gap_eV": 0.786, "narrowing_eV": -0.035, "last_filled_level": {"shift_eV": -0.05, "share_near_a_fault": 0.17, "k_in_the_plane": [0.0, 0.0]}, "first_empty_level": {"shift_eV": -0.015, "share_near_a_fault": 0.4, "k_in_the_plane": [0.5, 0.0]}}, "r2SCAN": {"perfect_gap_eV": 0.668, "narrowing_eV": -0.021, "last_filled_level": {"shift_eV": -0.045, "share_near_a_fault": 0.17, "k_in_the_plane": [0.0, 0.0]}, "first_empty_level": {"shift_eV": -0.024, "share_near_a_fault": 0.41, "k_in_the_plane": [0.5, 0.0]}}, "TASK": {"perfect_gap_eV": 1.417, "narrowing_eV": -0.002, "last_filled_level": {"shift_eV": -0.046, "share_near_a_fault": 0.13, "k_in_the_plane": [0.0, 0.0]}, "first_empty_level": {"shift_eV": -0.044, "share_near_a_fault": 0.42, "k_in_the_plane": [0.5, 0.0]}}, "agreement_on_the_narrowing": "A method is within 0.01 of zero, so the sign is unsure. They span 0.033, or 171% of their mean size."}, "at_the_fault_r2SCAN": {"energy_for_each_cell_of_the_plane_meV": 210.7, "area_of_that_cell_ang2": 16.53, "on_the_coarser_mesh_mJ_per_m2": 205, "expansion_along_the_normal_ang": 0.155, "nearest_inequivalent_atoms": [{"element": "Se", "height_ang": -5.43, "neighbours_ang": "6 Pb at 3.088", "bader_charge_e": -0.96}, {"element": "Pb", "height_ang": -3.65, "neighbours_ang": "6 Se at 3.088", "bader_charge_e": 0.96}, {"element": "Se", "height_ang": -1.87, "neighbours_ang": "3 Pb at 3.088, 3 Pb at 3.139, 1 Se at 3.736", "bader_charge_e": -0.96}, {"element": "Pb", "height_ang": 0.0, "neighbours_ang": "6 Se at 3.139", "bader_charge_e": 0.95}]}, "starts_on_the_coarser_mesh_r2SCAN": [{"start": "the ideal structure", "atoms": 32, "energy_mJ_per_m2": 205, "sideways_move_from_the_ideal_ang": 0.0, "ended": "as the one given"}, {"start": "the potential's lowest", "atoms": 32, "energy_mJ_per_m2": 205, "sideways_move_from_the_ideal_ang": 0.0}, {"start": "a shake of the best", "atoms": 32, "energy_mJ_per_m2": 205, "sideways_move_from_the_ideal_ang": 0.0}], "perfect_crystal_r2SCAN": {"space_group": "Fm-3m (225)", "unstrained_cell_to_which_the_indices_refer": {"a_ang": 6.178, "b_ang": 6.178, "c_ang": 6.178, "alpha": 90.0, "beta": 90.0, "gamma": 90.0}, "bulk_modulus_at_fixed_shape_and_sites_GPa": 52, "unstrained_gap_eV": 0.67, "atoms": [{"element": "Se", "neighbours_ang": "6 Pb at 3.089", "bader_charge_e": -0.96}, {"element": "Pb", "neighbours_ang": "6 Se at 3.089", "bader_charge_e": 0.96}]}, "structure_r2SCAN": {"space_group": "P6_3/mmc (194)", "cell_ang": [[4.369, 0.0, 0.0], [2.184, 3.783, 0.0], [0.0, 0.0, 57.382]], "atoms_ang": ["Pb 4.369 2.522 -0.138", "Se 0.000 0.000 1.646", "Pb 2.184 1.261 3.429", "Se 4.369 2.522 5.212", "Pb 0.000 0.000 6.995", "Se 2.184 1.261 8.776", "Pb 4.369 2.522 10.558", "Se 0.000 0.000 12.340", "Pb 2.184 1.261 14.208", "Se 0.000 0.000 16.076", "Pb 4.369 2.522 17.858", "Se 2.184 1.261 19.640", "Pb 0.000 0.000 21.421", "Se 4.369 2.522 23.204", "Pb 2.184 1.261 24.987", "Se 0.000 0.000 26.770", "Pb 4.369 2.522 28.553", "Se 2.184 1.261 30.337", "Pb 0.000 0.000 32.119", "Se 4.369 2.522 33.903", "Pb 2.184 1.261 35.685", "Se 0.000 0.000 37.467", "Pb 4.369 2.522 39.249", "Se 2.184 1.261 41.031", "Pb 0.000 0.000 42.899", "Se 2.184 1.261 44.767", "Pb 4.369 2.522 46.549", "Se 0.000 0.000 48.331", "Pb 2.184 1.261 50.112", "Se 4.369 2.522 51.894", "Pb 0.000 0.000 53.678", "Se 2.184 1.261 55.461"]}, "run_times": ["r²SCAN relaxation of the perfect crystal, in the DFT code (2 atoms): 11 s on 8 vCPUs (AMD EPYC).", "a search of a boundary's structures on the learned potential PET-MAD (32 atoms): 47 s on 16 vCPUs (AMD EPYC).", "r²SCAN relaxation of a fault, with single points of it and of the perfect crystal, in the DFT code (32 atoms): 452 s on 16 vCPUs (AMD EPYC).", "HSE06 single points on r²SCAN's structures, in the DFT code (32 atoms): 444 s on 16 vCPUs (AMD EPYC).", "PBEsol search for the perfect crystal's volume, in the DFT code (2 atoms): 6 s on 8 vCPUs (AMD EPYC 9755).", "PBEsol single points on r²SCAN's structures, in the DFT code (32 atoms): 199 s on 16 vCPUs (AMD EPYC 9755).", "LDA search for the perfect crystal's volume, in the DFT code (2 atoms): 8 s on 8 vCPUs (AMD EPYC 9755).", "LDA single points on r²SCAN's structures, in the DFT code (32 atoms): 231 s on 16 vCPUs (AMD EPYC 9755).", "TASK single points on r²SCAN's structures, in the DFT code (32 atoms): 179 s on 16 vCPUs (AMD EPYC)."]}